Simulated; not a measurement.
{"formula": "Y8ZnP3Te4", "space_group": "R-3m", "property": "orbital make-up of the electronic states", "method": {"name": "r²SCAN+rVV10, with Löwdin's projections of the states", "program": "our DFT code", "known_error": "In our tests on 61 crystals, our DFT code and VASP agreed within 0.05 eV on a centre and 1 point on a share nine times in ten, but another choice of orbitals often changes a share by 10 to 60% of itself, and typically moves a centre by 0.1 eV, or by 0.3 for an early metal's d and 0.7 for a metal's p."}, "notes": ["Our DFT code projects the states on free atoms' orbitals, made orthogonal by Löwdin's method, and our own script averages over energy, so counts and shares are approximate.", "A shell's centre is the mean energy of the middle 80% of its filled states, over all its element's atoms, and its marks are the means around their 10% and 90% points. Its count includes its share of the bonds, so a formally empty shell has one too.", "In our tests against measurement (in arXiv:1505.05245 and arXiv:2007.11150), r²SCAN put the d states of Zn and Cd 1.6 to 3.2 eV too high.", "Energies are from the Fermi level, and states are counted down to −17 eV. A shell may have gaps between its marks, so its centre is a mean and needn't be a level. Weight in a distant band can pull a mark far out, and the centre too.", "Densities of states are of both spins, and are converged to about 5%, except beside narrow peaks and in dips. Those at the Fermi level are averaged over about 0.1 eV, so beside a steep edge they take in its tail.", "The rest of the states lies in shells that aren't named, such as most elements' outer s, or in no orbital, as between the atoms. Most metals' empty p shells aren't projected on, so their neighbours' counts and shares take in part of that weight.", "The d shell of Y is wide enough to take in part of the neighbours' states, so its weight in the filled states and at the Fermi level can be too high.", "These states are calculated without spin–orbit coupling, which would split Te 5p."], "values": {"filled_shells": {"Y 4d": {"electrons_per_atom": 2.1, "centre_eV": null, "lower_mark_eV": null, "upper_mark_eV": -0.3}, "Zn 3d": {"electrons_per_atom": 9.9, "centre_eV": -7.09, "lower_mark_eV": -7.1, "upper_mark_eV": -7.0}, "P 3p": {"electrons_per_atom": 4.0, "centre_eV": -3.18, "lower_mark_eV": -4.5, "upper_mark_eV": -2.5}, "Te 5s": {"electrons_per_atom": 1.6, "centre_eV": -12.29, "lower_mark_eV": -12.7, "upper_mark_eV": -11.6}, "Te 5p": {"electrons_per_atom": 4.6, "centre_eV": -3.9, "lower_mark_eV": -5.2, "upper_mark_eV": -2.6}}, "states_at_the_fermi_level_per_eV_per_atom": 0.26, "mean_states_per_eV_per_atom_in_ranges_from_the_fermi_level": {"−1.5 to 0 eV": 0.29, "−0.3 to 0 eV": 0.4, "0 to 0.3 eV": 0.37, "0 to 1.5 eV": 0.44}, "shares_at_the_fermi_level_percent": {"Y 4d": 79, "Te 5p": 6, "P 3p": 3, "the rest": 12}, "states_at_the_fermi_level_per_eV_per_atom_of_its_element": {"Y 4d": 0.41, "Zn 3d": 0.006, "P 3p": 0.038, "Te 5s": 0.003, "Te 5p": 0.06}}, "structure": {"cell": {"a": 8.295, "c": 20.955}, "sites": [["Y", "6c", 0, 0, 0.263], ["Y", "18h", 0.166, 0.834, 0.594], ["Zn", "3a", 0, 0, 0], ["P", "9e", 0.5, 0, 0], ["Te", "3b", 0, 0, 0.5], ["Te", "9d", 0.5, 0, 0.5]], "relaxed_in": "r²SCAN+rVV10", "starting_structure": "a calculated one from the Alexandria database"}, "ground_state": {"method": "r²SCAN+rVV10", "program": "our DFT code", "energy_above_hull_meV_per_atom": 42, "magnetic_order": "none"}, "notes_on_the_results": {"notes": ["Part of Y 4d lies far down, among the s bands, which pull its lower mark down to −8.3 eV, and can pull its centre too, which comes out at −2.85 eV, so neither is given as a value.", "Within 1.5 eV of the Fermi level the density of states, per eV and atom and averaged over about 0.1 eV, is highest (0.63) at −0.30 eV. It stays above half of that from −0.88 to −0.12 eV. Unaveraged, it is under 0.002, as in a gap or a very light band, from about −1.69 to −1.04 eV."]}, "run_times": {"this_property": ["Our DFT code, r²SCAN+rVV10 single point with density of states (16 atoms, 6×6×6 k-mesh, 10×10×10 k-mesh for the density of states): 25 s on 16 vCPUs (AMD EPYC)."]}}